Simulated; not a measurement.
{"formula": "Ba3P14", "space_group": "P2_1/c", "property": "Seebeck coefficient against doping and temperature", "of": {"carriers": "electrons"}, "method": {"name": "Boltzmann equation at a constant relaxation time, on r²SCAN's bands with spin–orbit coupling", "program": "The DFT code and BoltzTraP2 26.3.1", "known_error": "In our only tests with gaps over 1 eV in r²SCAN, on three oxides and TiCoSb, whose gaps reach 2.2 eV, it fell short of all 14 measured coefficients, typically by a third. Our checks add no k-points between the lines that a note describes, so a value can occasionally be off by several times what they show, above all where many bands cross near an edge, as in a supercell."}, "notes": ["Each mass is that of one parabolic band with as many electrons and the same conductivity or Seebeck coefficient.", "The values without an axis are for grains of all orientations side by side. In so low a symmetry the axes are the conductivity's principal ones, which are found anew at each doping and temperature.", "While one sign of carrier conducts, the coefficient depends on how the relaxation time changes with energy, and not on its length. The second set of values has scattering in proportion to the density of states, which in doped crystals missed measurements by more, nearly always falling short, and sometimes had the wrong sign.", "The highest power factor is sought among the dopings of 10¹⁷ to 10²¹ per cm³ that give the coefficient the carriers' own sign, and leave the Fermi level within 0.5 eV of the gap.", "Doping only moves the Fermi level in the static crystal's bands, which is crude at 10²¹ per cm³. Phonon drag and polarons are left out, and whether the crystal can be so doped or so heated isn't calculated.", "The remaining notes are on the crystal's structure and ground state.", "The gap in r²SCAN is typically 20 to 30% too narrow, by our tests."], "values": {"net_doping_per_cm3": [1e+18, 1e+19, 1e+20, 1e+21], "seebeck_coefficient_microvolt_per_K": {"300 K": [-568, -374, -205, -69], "600 K": [-688, -490, -296, -118], "900 K": [-736, -538, -341, -151]}, "seebeck_coefficient_with_scattering_by_density_of_states_microvolt_per_K": {"300 K": [-463, -267, -93, -25], "600 K": [-589, -391, -201, -57], "900 K": [-659, -461, -266, -95]}, "seebeck_coefficient_by_axis_microvolt_per_K": {"best conducting": {"300 K": [-572, -378, -216, -69], "600 K": [-693, -495, -300, -116], "900 K": [-735, -537, -339, -145]}, "second": {"300 K": [-557, -361, -186, -67], "600 K": [-679, -481, -289, -122], "900 K": [-738, -540, -344, -159]}, "third": {"300 K": [-579, -384, -208, null], "600 K": [null, null, null, null], "900 K": [null, null, null, null]}}, "conductivity_over_relaxation_time_1e18_per_ohm_m_s": {"300 K": [0.03, 0.3, 2.7, 19], "600 K": [0.02, 0.2, 1.9, 15], "900 K": [0.014, 0.14, 1.4, 12]}, "conductivity_over_relaxation_time_by_axis_1e18_per_ohm_m_s": {"best conducting": {"300 K": [0.044, 0.43, 4.0, 30], "600 K": [0.03, 0.3, 2.9, 23], "900 K": [0.022, 0.22, 2.2, 18]}, "second": {"300 K": [0.029, 0.29, 2.4, 14], "600 K": [0.017, 0.17, 1.6, 12], "900 K": [0.012, 0.12, 1.2, 9.7]}, "third": {"300 K": [0.018, 0.18, 1.7, null], "600 K": [null, null, null, null], "900 K": [null, null, null, null]}}, "undoped_seebeck_coefficient_microvolt_per_K": {"900 K": -592}, "undoped_seebeck_coefficient_with_scattering_by_density_of_states_microvolt_per_K": {"900 K": -775}, "undoped_seebeck_coefficient_by_axis_microvolt_per_K": {"best conducting": {"900 K": -671}, "second": {"900 K": -521}, "third": {"900 K": null}}, "undoped_conductivity_over_relaxation_time_1e18_per_ohm_m_s": {"900 K": 4e-05}, "undoped_conductivity_over_relaxation_time_by_axis_1e18_per_ohm_m_s": {"best conducting": {"900 K": 5.9e-05}, "second": {"900 K": 3.5e-05}, "third": {"900 K": null}}, "undoped_carriers_of_each_sign_per_cm3": {"900 K": 2000000000000000.0}, "fermi_level_above_the_conduction_band_bottom_eV": {"300 K": [-0.1, -0.04, 0.03, 0.14], "600 K": [-0.28, -0.16, -0.04, 0.11], "900 K": [-0.49, -0.31, -0.13, 0.07]}, "conductivity_mass_in_electron_masses": {"300 K": [0.93, 0.94, 1.0, 1.5], "600 K": [1.4, 1.4, 1.5, 1.9], "900 K": [1.9, 2.0, 2.0, 2.4]}, "seebeck_mass_in_electron_masses": {"300 K": [1.8, 1.8, 2.2, 2.4], "600 K": [2.3, 2.3, 2.3, 2.2], "900 K": [2.2, 2.2, 2.2, 2.0]}, "highest_power_factor_over_relaxation_time_1e10_W_per_m_K2_s": {"300 K": 15, "600 K": 24, "900 K": 28}, "doping_at_that_power_factor_per_cm3": {"300 K": 3e+20, "600 K": 5e+20, "900 K": 6e+20}, "seebeck_coefficient_at_that_power_factor_microvolt_per_K": {"300 K": -137, "600 K": -175, "900 K": -188}, "gap_of_these_bands_eV": 2.0}, "structure": {"cell": {"a": 6.563, "b": 13.136, "c": 12.097, "beta": 122.28}, "sites": [["Ba", "2a", 0, 0, 0], ["Ba", "4e", 0.1783, 0.1518, 0.3841], ["P", "4e", 0.0534, 0.1512, 0.6494], ["P", "4e", 0.263, 0.2247, 0.1431], ["P", "4e", 0.2807, 0.011, 0.686], ["P", "4e", 0.296, 0.0864, 0.8557], ["P", "4e", 0.3732, 0.7141, 0.7258], ["P", "4e", 0.3884, 0.6815, 0.5525], ["P", "4e", 0.4083, 0.5632, 0.8142]], "relaxed_in": "r²SCAN", "starting_structure": "a measured one from the Crystallography Open Database"}, "ground_state": {"method": "r²SCAN", "program": "dft", "energy_above_hull_meV_per_atom": 0, "magnetic_order": "none"}, "notes_on_the_results": {"notes": ["The bands have a gap of 2.00 eV, against a gap of 2.00 eV without spin–orbit coupling.", "The sums count the calculated bands' states within 1.2 eV of the band edges, with BoltzTraP2's limit on the Fermi function's argument (fd._FD_XMAX) set to 60. For the second set, our script finds the mean squared velocity at each energy in bins of 0.005 meV, on up to eight randomly shifted k-meshes.", "BoltzTraP2 interpolated the bands from 294 k-points that symmetry leaves distinct, and misses further points near the edges by about 5 meV. The crystal's lattice planes lie up to 13.1 Å apart, so each k-point near a band edge was put on a line of 12 across the zone, at right angles to those planes. As a check, the sums were repeated with lines of half as many, and with a Fourier series that is smoother from one line to the next, each time with other random shifts. That changes the given tables of Seebeck coefficients and conductivities by 5% or less, with a coefficient's size taken as at least 86 μV/K and at most 500. Any that it changes by over 5%, or doesn't give, is null, as is an axis's coefficient wherever its conductivity is. So is any mass or power factor that rests on one, or itself changes by over 10%, or whose best doping isn't settled.", "The undoped values hang on the gap, and the coefficient above all on the assumption that electrons and holes have the same relaxation time. At 900 K they hold only for a perfect crystal, since a real one's defects can outnumber so few carriers. At 300 and 600 K so few carriers cross the gap that they aren't given."]}, "run_times": {"this_property": ["r²SCAN+SOC single point with band energies, 3 runs (34 atoms, 12 k-points): from 56 s (bands at 20 k-points) to 2.6 min (bands at 103 k-points) on 16 vCPUs (AMD EPYC), summing to 5.3 min.", "r²SCAN+SOC single point with band energies (34 atoms, 12 k-points, bands at 155 k-points): 8.2 min on 16 vCPUs (Intel Xeon).", "BoltzTraP2, band interpolation and Boltzmann transport, 3 runs (34 atoms, 32 bands): from 17 s to 39 s (both of those: 294 irreducible k-points) on 4 vCPUs (AMD EPYC), summing to 94 s.", "Together these used 3.7 vCPU-hours."]}}